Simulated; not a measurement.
{"formula": "SrCuScSe2S", "space_group": "Cmcm", "property": "point defect", "of": {"defect": "Mg on Cu's site"}, "method": {"name": "HSE06 supercell at one k-point, with the atoms held where r²SCAN left them after a search in PBEsol, and corrected for its size", "program": "VASP 6.6.1, with our DFT code for the band gap and the permittivities, and pydefect 0.10.1 for the correction"}, "notes": ["Charges from +1 to −1 were calculated, in a supercell of 60 atoms whose images lie 9.9 Å apart. There, at one mean-value k-point, away from Γ, VASP relaxed ten defect structures with PBEsol, and then, with r²SCAN, the best at each charge that the defect held. A relaxation stops, often at its first step in the second functional, once it is predicted to gain under 4 meV more in the first or 8 meV in the second, and that gain is counted. One that runs out of steps may have up to 50 meV left. The size correction (after Kumagai and Oba) uses a static permittivity of 14 to 21 by axis.", "Only the nearest neighbours are listed, so longer bonds may be left out.", "A shallow level's depth isn't the hybrid's own, since the model takes its mass and permittivity from the study in r²SCAN.", "The remaining notes are on the crystal's structure and ground state.", "r²SCAN puts Cu's and Ag's filled d levels too high, so such a compound's gap is typically 0.6 to 1.1 eV too narrow, and can close."], "caution": "Some of these results are doubtful; see the notes after them.", "values": {"host_band_gap_eV": 1.62, "stable_charges": [1, 0], "further_charges_may_be_stable": true, "transition_levels": [{"charges": "+1/0", "above_valence_band_eV": 1.59, "below_conduction_band_eV": 0.03, "kind": "shallow donor"}]}, "structure": {"cell": {"a": 3.935, "b": 13.292, "c": 9.914}, "sites": [["Sr", "4c", 0, 0.2606, 0.25], ["Cu", "4c", 0, 0.5253, 0.25], ["Sc", "4a", 0, 0, 0], ["Se", "8f", 0, 0.3635, 0.5564], ["S", "4c", 0, 0.9319, 0.25]], "relaxed_in": "r²SCAN", "starting_structure": "a calculated one from the Open Quantum Materials Database"}, "ground_state": {"method": "r²SCAN", "program": "our DFT code", "energy_above_hull_meV_per_atom": 0, "magnetic_order": "none"}, "notes_on_the_results": {"notes": ["VASP then ran HSE06 on two of the defect's structures and on the perfect cell, with the atoms held. Those are the states that were stable in r²SCAN or might become so, and the hybrid hasn't tested any other charge. The valence-band top is the perfect cell's highest level, moved by r²SCAN's step from its k-point to the true top, and the gap of 1.6 eV is HSE06's by our DFT code.", "As the Fermi level rises through the gap, the defect's charge goes from +1 to 0. (+1/0) is shallow: no deeper state of its electron was found, and a hydrogen-like model with a calculated band mass of 0.64 free-electron masses binds it by roughly 0.028 eV. No negative state was found to be stable in the gap.", "Counting from the valence-band top, the study from r²SCAN's energies, in the same gap, has (+1/0) shallow, about 0.028 eV from the conduction-band bottom by a hydrogen-like model.", "At a charge of +1, it has 2 S at 2.38 Å and 2 Se at 2.48 Å, where Cu had 2 S at 2.33 Å and 2 Se at 2.42 Å.", "In HSE06 some of the charge is in a band at a charge of 0, so that state is left out.", "At a charge of −1 the extra electrons spread widely from each of the search's usual starting structures that settled in PBEsol, whose conduction band lies too low. So four distorted starting structures were relaxed again at a k-point where that band lies 0.35 eV higher. None gave a settled structure with those electrons localised in the gap. A DX centre isn't ruled out.", "These further numbers aren't settled. A state at a charge of 0 isn't counted, since some of the charge is in a band. If it is counted, then by HSE06's own states, at +1 and 0, (+1/0) lies 0.16 eV inside the conduction band. The energy of so spread an electron depends on the cell. At its one k-point, the perfect crystal's lowest empty level lies 0.35 eV above the conduction-band bottom, and the electron gains up to 0.10 eV by exchange with itself."], "on_the_method": {"known_error": "Twenty donors' levels were 0.13 eV from measured ones on average, but the eight deeper than 0.1 eV were 0.3 off and the worst 1.2."}}, "run_times": {"this_property": ["Our DFT code, r²SCAN single point (12 atoms, 48 k-points): 14 s on 4 vCPUs (Intel Xeon).", "Our DFT code, HSE06 single point with band energies (12 atoms, 81 k-points, bands at 1 k-point): 94 s on 16 vCPUs (AMD EPYC).", "Our DFT code, r²SCAN single point with band energies (12 atoms, 96 k-points, bands at 4 k-points): 33 s on 4 vCPUs (Intel Xeon).", "Our DFT code, r²SCAN DFPT Γ-point phonons, permittivity and Born charges with their ground state (12 atoms, 96 k-points, further k-points of its own for the field's response): 53 s on 16 vCPUs (AMD EPYC).", "pydefect, finite-size charge corrections, 10 runs: 2 to 3 s each on 4 vCPUs (AMD EPYC), summing to 21 s.", "Its runs, timed or not, include those on the perfect crystal, and the semilocal search for the defect's structures."]}}